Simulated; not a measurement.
{"formula": "K3CeP2", "space_group": "Ibam", "property": "refractive index and optical absorption", "method": {"name": "r²SCAN+rVV10 by independent particles, moved to HSE06's gap, without excitons, local fields, phonons or spin–orbit coupling", "program": "dft", "known_error": "We have no test on magnets, and in our tests on 54 other crystals with direct gaps over 1.2 eV, it missed the refractive index measured below the gap by 3% on average."}, "notes": ["Spin–orbit coupling, which is left out, splits a partly filled f shell, and may change the gap and this spectrum markedly.", "The onsets share the error of HSE06's gap. We have no test on such magnets, and in our tests on 44 magnetic insulators of 3d metals HSE06 missed the measured gap by 0.7 eV on average.", "The remaining notes are on the crystal's structure and ground state.", "r²SCAN leaves the 4f electron of trivalent Ce at the Fermi level, which can make an insulator a metal. A partly filled 4f shell has several states in r²SCAN, and a calculation can end in one that is up to 0.1 eV per atom above the lowest.", "In our tests on intermetallic compounds and pnictides of trivalent Ce, HSE06 narrowed the gap in over a third, and widened it in most others. So the gap in r²SCAN+rVV10 can be too wide as well as too narrow.", "r²SCAN+rVV10 can choose the wrong magnetic order, or give one to a crystal that really has none."], "caution": "Some of these results are doubtful; see the notes after them.", "values": {"refractive_index_at_long_wavelengths": 2.23, "electronic_permittivity": 4.96, "refractive_index_at_589_nm": 2.47, "refractive_index_at_589_nm_by_polarisation": {"along a": 2.34, "along b": 2.35, "along c": 2.71}, "birefringence_at_long_wavelengths": 0.21, "birefringence_at_589_nm": 0.371, "abbe_number": null, "onset_of_direct_absorption_at_1_per_μm_eV": 2.0, "onset_above_band_gap_eV": 0.26, "onset_of_direct_absorption_at_10_per_μm_eV": 3.13, "direct_absorption_at_589_nm_per_μm": 3.2, "efficiency_of_an_ideal_solar_cell_0.5_μm_thick_by_direct_absorption_percent": 18.7}, "structure": {"cell": {"a": 7.757, "b": 15.077, "c": 7.392}, "sites": [["K", "4a", 0, 0, 0.25], ["K", "8j", 0.2112, 0.3053, 0], ["Ce", "4b", 0.5, 0, 0.25], ["P", "8j", 0.1995, 0.5996, 0]], "relaxed_in": "r²SCAN+rVV10", "starting_structure": "a calculated one from the Open Quantum Materials Database"}, "ground_state": {"method": "r²SCAN+rVV10", "program": "dft", "energy_above_hull_meV_per_atom": 94, "magnetic_order": "antiferromagnetic"}, "notes_on_the_results": {"notes": ["Every transition is moved up by 1.12 eV, which makes the least direct gap 1.90 eV, as in HSE06. The band gap in HSE06 is 1.74 eV, and without phonons nothing is absorbed between the two.", "The transition across r²SCAN+rVV10's least direct gap, at Γ, is forbidden or nearly so: its Kane energy 2|p|²/m is under 0.01 eV. The first transition at that point whose mean Kane energy is 1 eV or more lies 1.64 eV higher.", "The polarisations' onsets lie close together: their spread, from where one reaches 1 per μm to where all do, is 0.05 eV.", "Up to 9 eV, the mean ε₂, smoothed by 0.1 eV, has peaks of 0.66 at 2.4 eV, 8.6 at 4.7 eV and 4.9 at 6.2 eV.", "Light of 589 nm lies above the direct gap, so the index there is the real part of a complex one, which we haven't tested and which can change fast with the wavelength. The mean index rises by 0.0526 from 656 to 486 nm, for an Abbe number of 27.8, which doesn't count, since the crystal absorbs at or near those wavelengths.", "Sunlight (AM1.5G) offers 21.3 mA/cm² above the band gap of 1.74 eV, of which a film 500 nm thick on a mirror, with no reflection at its front, absorbs 14.1 by direct transitions. With only the radiative loss of a perfect absorber with that gap, a film's efficiency would be 18.7%. That is as uncertain as the absorption near the edge.", "The shift exceeds the gap that it corrects, so the strength of the absorption near the edge is uncertain. Where that absorption is strong, the index is uncertain too, even at long wavelengths. In a magnet one shift for all transitions is crude, and those within an ion's own shell, which colour many such crystals, are missing. r²SCAN+rVV10 misplaces the f levels of Ce, so the transitions from or to them are unreliable."]}, "run_times": {"this_property": ["HSE06 single point with band energies (12 atoms, 16 k-points, bands at 5 k-points, spin-polarised): 2.9 min on 16 vCPUs (AMD EPYC).", "r²SCAN+rVV10 single point with independent-particle optics, 2 runs (12 atoms, 96 k-points, spin-polarised): 36 s (1 k-point for the optics, 45 empty bands) and 5.4 min (98 empty bands, k·p interpolation between the k-points) on 16 vCPUs (AMD EPYC).", "Together these used 2.4 vCPU-hours."]}}